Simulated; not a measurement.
{"formula": "BaSO4", "space_group": "Pnma", "property": "point defect", "of": {"defect": "Sr on Ba's site"}, "method": {"name": "DD-RSH-CAM supercell at one k-point, with the atoms held where r²SCAN left them after a search in PBEsol, and corrected for its size", "program": "VASP 6.6.1, with our DFT code for the band gap and the permittivities, and pydefect 0.10.1 for the correction", "known_error": "This sort of defect wasn't checked systematically, but donors' levels deeper than 0.1 eV were 0.4 eV from measured ones on average, and anion vacancies' 0.2 eV."}, "notes": ["Charges from +2 to −2 were calculated, in a supercell of 96 atoms whose images lie 11.4 Å apart. There, at one mean-value k-point, away from Γ, VASP relaxed 16 defect structures with PBEsol, and then, with r²SCAN, the best at each charge that the defect held. A relaxation stops, often at its first step in the second functional, once it is predicted to gain under 4 meV more in the first or 8 meV in the second, and that gain is counted. One that runs out of steps may have up to 50 meV left. The size correction (after Kumagai and Oba) uses a static permittivity of 8.5 to 16.0 by axis.", "VASP then ran DD-RSH-CAM on four of the defect's structures and on the perfect cell, with the atoms held. Those are the states that were stable in r²SCAN or might become so, and the hybrid hasn't tested any other charge. The valence-band top is the perfect cell's highest level, moved by r²SCAN's step from its k-point to the true top, and the gap of 10.7 eV is DD-RSH-CAM's by our DFT code. DD-RSH-CAM's share of exact exchange falls from 100% at short range to 37% at long range, which is the inverse of the crystal's electronic permittivity, and is half way between at 0.3 Å.", "An electron that might trap itself beside it wasn't sought. This Sr has its usual valence at a charge of 0, so at −2 the last electrons may be trapped on the host's atoms beside it. Only the nearest neighbours are listed, so longer bonds may be left out.", "The remaining notes are on the crystal's structure and ground state.", "The gap in r²SCAN is typically 20 to 30% too narrow, by our tests."], "caution": "Some of these results are doubtful; see the notes after them.", "structure": {"cell": {"a": 8.905, "b": 5.454, "c": 7.177}, "sites": [["Ba", "4c", 0.1845, 0.25, 0.1578], ["S", "4c", 0.0635, 0.25, 0.6906], ["O", "4c", 0.1851, 0.25, 0.5502], ["O", "4c", 0.4135, 0.25, 0.8941], ["O", "8d", 0.0807, 0.0291, 0.8115]], "relaxed_in": "r²SCAN", "starting_structure": "a measured one from the Crystallography Open Database"}, "values": {"host_band_gap_eV": 10.66, "stable_charges": null, "transition_levels": [{"charges": "+1/0", "above_valence_band_eV": null, "below_conduction_band_eV": null}, {"charges": "0/-2", "above_valence_band_eV": 8.36, "below_conduction_band_eV": 2.3}]}, "ground_state": {"method": "r²SCAN", "program": "our DFT code", "energy_above_hull_meV_per_atom": 0, "magnetic_order": "none"}, "notes_on_the_results": {"notes": ["The study in r²SCAN has these doubts. A hole traps itself beside it by 1.13 eV, and in the perfect crystal by 1.06 eV, so the defect hardly binds it, and the energy and levels at a charge of +1 aren't counted. The hybrid ran only on its structures, so a level beside a charge of +1 isn't settled here either.", "As the Fermi level rises through the gap, the defect's charge seems to go from +1 to 0, then −2. (+1/0) isn't settled, and came out 1.87 eV above the valence-band top and 8.79 eV below the conduction-band bottom. (0/−2) lies 8.36 eV above the valence-band top and 2.30 eV below the conduction-band bottom. It takes more than one electron at once (negative U), and there the charge −1 lies 1.55 eV higher.", "Counting from the valence-band top, the study from r²SCAN's energies, in HSE06's gap of 8.1 eV, has (+1/0) at 1.13 eV; (0/−2) at 6.24 eV. That puts (+1/0) 6.99 eV and (0/−2) 1.88 eV below HSE06's conduction-band bottom. That study's energy at a charge of +1 isn't plain r²SCAN's, whose self-interaction tends to spread a carrier. The trapped hole's energy is taken from its orbital, as calculated in the same structure without that carrier. Not all of that study's levels are settled.", "At a charge of 0, it has 12 O at 2.67 to 3.47 Å, where Ba had 12 O at 2.78 to 3.33 Å. At a charge of +1, with one unpaired electron and 67% of the atoms' spin on one O, it has 11 O at 2.58 to 3.32 Å, where Ba had 12 O at 2.78 to 3.33 Å (of which 1 O is now 3.66 Å away). At a charge of −2, it has 7 O at 2.30 to 2.97 Å, where Ba had 12 O at 2.78 to 3.33 Å (of which 5 O are now 3.01 to 3.93 Å away), and lies 0.5 Å off the site, and 2 O atoms have moved 0.9 to 1.0 Å off their sites.", "At a charge of −2, DD-RSH-CAM leaves a force of 2.6 eV/Å, net of any in the perfect cell, on an atom, so that state might gain up to some tenths of an eV by relaxing. With self-interaction taken out, the study in r²SCAN traps a hole 1.13 eV from the valence-band top, at a charge of +1. Methods can differ by half an eV or more on such a carrier, even on one structure.", "In the study in r²SCAN, the last electron at a charge of −2 is bound hardly more deeply, if at all, than one that traps itself in the perfect crystal, which gains 2.20 eV with its self-interaction avoided. So it may belong or pass to the host, and that charge may not be stable. In our tests on nine oxides of Zn, Cd or main-group metals, DD-RSH-CAM's gap was always wider than the measured one, by 0.7 eV on average. So this gap may be too wide, and levels may lie nearer one edge or both than is given.", "The remaining notes are on the crystal's structure and ground state.", "Learned potentials relaxed some other structures of this formula and put them higher, and DFT didn't calculate them, so one may still be lower."]}, "run_times": {"this_property": ["Our DFT code, r²SCAN DFPT permittivity and Born charges with their ground state (24 atoms, 36 k-points, further k-points of its own for the field's response): 17 s on 16 vCPUs (AMD EPYC).", "Our DFT code, RPA@r²SCAN dielectric matrix at one q-point with its ground state (24 atoms, 2 k-points, 1,454 empty bands, 150 eV screening cutoff): 45 s on 16 vCPUs (AMD EPYC).", "Our DFT code, DD-RSH-CAM single point (24 atoms, 16 k-points): 72 s on 16 vCPUs (AMD EPYC).", "Our DFT code, DD-RSH-CAM's screened stand-in single point with band energies (24 atoms, 16 k-points, bands at 2 k-points): 86 s on 16 vCPUs (AMD EPYC).", "Our DFT code, r²SCAN single point (24 atoms, 36 k-points): 12 s on 4 vCPUs (AMD EPYC).", "Our DFT code, HSE06 single point with band energies (24 atoms, 16 k-points, bands at 2 k-points): 74 s on 16 vCPUs (AMD EPYC).", "Our DFT code, r²SCAN single point with band energies (24 atoms, 64 k-points, bands at 4 k-points): 21 s on 4 vCPUs (AMD EPYC).", "Our DFT code, r²SCAN DFPT Γ-point phonons, permittivity and Born charges with their ground state (24 atoms, 36 k-points, further k-points of its own for the field's response): 50 s on 16 vCPUs (AMD EPYC).", "pydefect, finite-size charge corrections, 26 runs: 2 to 6 s each on 4 vCPUs, summing to 71 s.", "Its runs, timed or not, include those on the perfect crystal, and the semilocal search for the defect's structures."]}}